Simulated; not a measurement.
{"property": "XPS core-level shifts at a defect", "host": "germanium", "formula": "Ge", "space_group": "Fd-3m", "defect": "C on a site of Ge next to an interstitial H", "symbol": "C_Ge–H_i(-1)", "charge": -1, "series": ["Core-level shifts of C in germanium", "Core-level shifts of the host's atoms around a guest on a site of Ge next to an interstitial H in germanium"], "method": "Every value is calculated by DFT, and not measured, in the plane-wave PAW program VASP 6.6.1. The cell has 216 sites, on the measured lattice (at 298 K, doi:10.1107/S0021889875010965), with one mean-value k-point, a cutoff of 410 eV, a finer grid for the density than usual and the PAW files C, Ge_GW and H. The Ge that gets a hole has Ge_d_GW instead, whose d shell is in the valence, both with the hole and without, but not in the relaxation or the table of atoms. The start is the lowest state of this charge in an earlier search of many sites, shapes and spins, in r²SCAN and HSE06. Its relaxation is in the meta-GGA r²SCAN, as a closed shell. That state's bonds, charges and core levels are used to choose at most three atoms, within 5.5 Å of the defect. On that structure, r²SCAN, the screened hybrid HSE06 and the GGA PBEsol give each one's binding energy as the difference of two total energies (ΔSCF), without and with a whole core hole. Its electron leaves the cell, the valence electrons relax, and the atoms and the other core electrons are held. The hole has no spin, and there is no spin–orbit coupling. Such an energy holds a constant of the PAW file, so only its shift is given, from a reference in the same supercell. Our own code aligns each cell with the perfect one by its far atoms' core levels, and takes out the potential of a charged defect's images, as Kumagai and Oba's point charges (Phys. Rev. B 89, 195205) in the crystal's calculated static permittivity. Bader charges are from critic2, with the smooth valence density summed in the whole density's basins, so they can differ from all-electron ones. The warm-ups start from neutral atoms' density, which in a charged cell draws a harmless warning from VASP's mixer (BRMIX).", "definitions": "A positive shift is to a higher binding energy. It's that between two peaks of one sample, with one Fermi level, in the limit of few defects. A defect that moves the Fermi level also moves all the peaks together, which isn't counted. A charged defect's own potential is counted, with no screening by free carriers or by a nearby defect of the other sign. The initial-state part is from the Kohn–Sham core level in the ground state, and the screening part is the rest, which is negative where the electrons screen the hole better than at the reference. The final state is the one that an SCF with a closed shell reached, and there are no satellites, widths or intensities. Few atoms lie beside a dilute defect, so a shift doesn't show that its peak could be seen. A small v is a vacancy.", "lab_check": "This method missed its lab check, whose mark was a mean miss of 25%. On 36 shifts of a host's atom with one or two known bonds changed, r²SCAN's mean miss was 0.63 eV, or 56% of the measured shifts' mean size (59% in HSE06 and 52% in PBEsol). Of the 34 that were measured at 0.3 eV or more, it gave 33 the right sign and 1 almost no shift, but it gave the smaller shift of Si–H in silicon the wrong sign. All are lines of O, C, Si, Ge or As, so no metal's line was checked, and none was measured at a lone defect in a bulk crystal. They are of the same bond at a surface, at an interface or in a film, where its strain, screening and charge differ. Our shift was too large in 13 of the 14 where our defect was charged (mostly O–H), and too small in 15 of the 22 where it was neutral. On 6 shifts between two forms of a guest, mostly in heavily doped or implanted samples, r²SCAN's mean miss was 2.55 eV (89%), with every sign right. Most of that miss is from two shifts in SiO₂ between forms of opposite charge, which it made about 2.5 times too large.", "known_error": "In our tests in r²SCAN, a cell about twice as large moved 35 shifts at 16 charged defects by a mean 0.02 eV (1.5% of their mean size) and at most 0.08, and 12 shifts at 6 neutral ones by a mean 0.04 eV (6%) and at most 0.15, at a deep defect in silicon. A cutoff of 600 eV with harder PAW files for the light elements moved 20 shifts by a mean 0.01 eV (0.7%). Like atoms' core levels in the perfect cells differ by up to 0.04 eV, and mostly by under 0.01, so a shift of under 0.1 eV means little. Searching 61 defects again, with three times the random moves, found a lower state at 7 of their 183 stable charges (4%).", "notes": ["H has no core level.", "With one k-point, atoms that should be alike beside a deep defect in silicon can differ in their places and shifts, and the most shifted of them is the one given. This host's narrow gap probably gives it the same error."], "lines": [{"line": "C 1s", "atom": "C1", "which": "the defect's own C", "neighbours_in_r²SCAN": "1 H at 1.10 Å and 3 Ge at 2.05 Å", "Bader_charge_in_r²SCAN_e": -0.93, "against": "the line of C_Ge(0) in the same crystal", "note": "With the hole in the reference the lowest empty level lies only 0.19 eV in PBEsol above the highest filled one, at this k-point, and the far atoms feel only part of the charge that they do of a hole in the perfect crystal (74% in PBEsol). So some charge may have fallen towards that hole, or another final state may lie close by, and this shift is less sure.", "shift_eV": {"r²SCAN": -0.73, "HSE06": -0.77, "PBEsol": -0.72}, "agreement_between_methods": "The three methods agree on the sign. They span 0.05 eV, or 7% of their mean size.", "parts_in_r²SCAN_eV": {"initial_state": -1.02, "screening": 0.29}, "alignment_and_images_included_in_r²SCAN_eV": -0.14, "reference_sites_in_r²SCAN": [{"neighbours": "4 Ge at 2.10 Å", "Bader_charge_e": -1.15}]}, {"line": "Ge 2p", "atom": "Ge4", "which": "the Ge whose bonds the defect changes most, or one of several such, which is on or near a site of its own, 2.0 Å from the nearest part of the defect", "neighbours_in_r²SCAN": "1 C at 2.05 Å and 3 Ge at 2.46 to 2.50 Å", "Bader_charge_in_r²SCAN_e": 0.36, "against": "the line of Ge in the perfect crystal", "shift_eV": {"r²SCAN": 0.06, "HSE06": 0.07, "PBEsol": 0.04}, "agreement_between_methods": "The three methods agree that it's within 0.1 eV of zero. They span 0.03 eV.", "parts_in_r²SCAN_eV": {"initial_state": -0.02, "screening": 0.08}, "alignment_and_images_included_in_r²SCAN_eV": -0.16, "reference_sites_in_r²SCAN": [{"neighbours": "4 Ge at 2.45 Å", "Bader_charge_e": 0.0}]}, {"line": "Ge 2p", "atom": "Ge6", "which": "of the Ge at and around the defect, the one with the largest initial-state shift, which is on or near a site of its own, 2.1 Å from the nearest part of the defect", "neighbours_in_r²SCAN": "3 Ge at 2.47 Å and 1 C at 3.17 Å", "Bader_charge_in_r²SCAN_e": -0.01, "against": "the line of Ge in the perfect crystal", "shift_eV": {"r²SCAN": -1.01, "HSE06": -1.02, "PBEsol": -0.88}, "agreement_between_methods": "The three methods agree on the sign. They span 0.14 eV, or 14% of their mean size.", "parts_in_r²SCAN_eV": {"initial_state": -1.02, "screening": 0.01}, "alignment_and_images_included_in_r²SCAN_eV": -0.16, "reference_sites_in_r²SCAN": [{"neighbours": "4 Ge at 2.45 Å", "Bader_charge_e": 0.0}]}], "structure_in_r²SCAN": {"shape": "One C lies between the sites, with 1 H at 1.10 Å and 3 Ge at 2.05 Å. One H lies between the sites, with 1 C at 1.10 Å and 6 Ge at 2.41 to 2.61 Å. A 4-fold site of Ge is empty, 1.03 Å from the C and 2.14 Å from the H. Those two atoms are 1.10 Å apart.", "largest_force_eV_per_Å": 0.03, "triplet_above_the_closed_shell_at_this_structure_and_k_point_eV": 0.62, "references": {"C_Ge(0)": "One C lies on a 4-fold site of Ge, with 4 Ge at 2.10 Å."}, "primitive_cell_Å": ["0.0000 2.8289 -2.8289", "-2.8285 -2.8288 0.0000", "0.0000 2.8289 2.8289"], "supercell_matrix": [[3, 6, 3], [3, 0, 3], [3, 0, -3]], "nearest_image_Å": 17}, "run_times": ["r²SCAN relaxation in VASP, with core levels and a triplet's single point, 2 runs (216 to 217 atoms): 1,327 to 1,722 s each on 16 vCPUs (AMD EPYC).", "r²SCAN relaxation of the perfect cell in VASP, with core levels (216 atoms): 403 s on 16 vCPUs (AMD EPYC).", "r²SCAN single point in VASP, and its Bader charges in critic2, 3 runs (216 to 217 atoms): 897 to 1,284 s each on 16 vCPUs (AMD EPYC, Intel Xeon).", "r²SCAN single points without a core hole and with each, in VASP, from a semilocal warm-up, 5 runs (216 to 217 atoms): 1,103 to 3,540 s each on 16 vCPUs (AMD EPYC).", "HSE06 single point without a core hole, in VASP, from a semilocal warm-up, 6 runs (216 to 217 atoms): 1,335 to 3,162 s each on 16 vCPUs (AMD EPYC, Intel Xeon).", "HSE06 single point with a core hole, in VASP, from a semilocal warm-up, 5 runs (216 to 217 atoms): 1,668 to 2,771 s each on 16 vCPUs (AMD EPYC, Intel Xeon).", "PBEsol single points without a core hole and with each, in VASP, from a semilocal warm-up, 5 runs (216 to 217 atoms): 379 to 864 s each on 16 vCPUs (AMD EPYC).", "PBEsol single point without a core hole, in VASP, from a semilocal warm-up (216 atoms): 180 s on 16 vCPUs (AMD EPYC)."]}